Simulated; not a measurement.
{"formula": "La6RhIr", "space_group": "P-31c", "property": "Bader charges", "method": {"name": "r²SCAN, with Bader's analysis of the density", "program": "our DFT code", "known_error": "In our tests on over 100 crystals, our DFT code's and VASP's mean charges of an element differed by 0.01 e in the median, and by about 0.3 e at most, in perchlorates, where our DFT code's match a calculation with all the electrons."}, "notes": ["A Bader charge is not an oxidation state: in a salt it's usually smaller, and in an alloy it also counts how the atoms share the space.", "Our own script averages the atoms' charges, and gives any maximum of the density on a bond between two like atoms of a non-metal or metalloid to those atoms.", "Electrons between the atoms, as in an electride, count as an atom's unless the density has a maximum there.", "The values leave out spin–orbit coupling."], "structure": {"cell": {"a": 6.968, "c": 13.486}, "sites": [["La", "12i", -0.0004, 0.3348, 0.6247], ["Rh", "2b", 0, 0, 0], ["Ir", "2c", "1/3", "2/3", 0.25]], "relaxed_in": "r²SCAN", "starting_structure": "a calculated one from the Alexandria database"}, "values": {"mean_charges_e": {"La": 0.74, "Rh": -2.1, "Ir": -2.36}, "mean_basin_volumes_Å3": {"La": 35.2, "Rh": 34.9, "Ir": 37.2}}, "ground_state": {"method": "r²SCAN", "program": "our DFT code", "energy_above_hull_meV_per_atom": 61, "magnetic_order": "none"}, "run_times": {"this_property": ["Our DFT code, r²SCAN single point with Bader charges (16 atoms, 196 k-points): 24 s on 16 vCPUs (Intel Xeon)."]}}